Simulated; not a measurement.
{"formula": "BaZrO3", "space_group": "Pm-3m", "property": "Seebeck coefficient against doping and temperature", "of": {"carriers": "holes"}, "method": {"name": "Boltzmann equation at a constant relaxation time, on r²SCAN's bands with spin–orbit coupling", "program": "The DFT code and BoltzTraP2 26.3.1", "known_error": "In our only tests with gaps over 1 eV in r²SCAN, on three oxides and TiCoSb, whose gaps reach 2.2 eV, it fell short of all 14 measured coefficients, typically by a third."}, "notes": ["BoltzTraP2 interpolated the bands from 267 k-points that symmetry leaves distinct, and misses further points near the edges by about 1 meV.", "Each mass is that of one parabolic band with as many holes and the same conductivity or Seebeck coefficient.", "While one sign of carrier conducts, the coefficient depends on how the relaxation time changes with energy, and not on its length. The second set of values has scattering in proportion to the density of states, which in doped crystals missed measurements by more, nearly always falling short, and sometimes had the wrong sign.", "Doping only moves the Fermi level in the static crystal's bands, which is crude at 10²¹ per cm³. Phonon drag and polarons are left out, and whether the crystal can be so doped or so heated isn't calculated.", "The remaining notes are on the crystal's structure and ground state.", "The gap in r²SCAN is typically 20 to 30% too narrow, by our tests."], "caution": "Some of these results are doubtful; see the notes after them.", "structure": {"cell": {"a": 4.205}, "sites": [["Ba", "1a", 0, 0, 0], ["Zr", "1b", 0.5, 0.5, 0.5], ["O", "3c", 0, 0.5, 0.5]], "relaxed_in": "r²SCAN", "starting_structure": "a calculated one from the Open Quantum Materials Database"}, "values": {"net_doping_per_cm3": [1e+18, 1e+19, 1e+20, 1e+21], "seebeck_coefficient_microvolt_per_K": {"300 K": [742, 544, 347, 161], "600 K": [818, 620, 422, 226], "900 K": [861, 663, 465, 268]}, "seebeck_coefficient_with_scattering_by_density_of_states_microvolt_per_K": {"300 K": [683, 485, 294, 138], "600 K": [789, 591, 394, 205], "900 K": [833, 635, 437, 242]}, "conductivity_over_relaxation_time_1e18_per_ohm_m_s": {"300 K": [0.014, 0.14, 1.4, 13], "600 K": [0.013, 0.13, 1.3, 13], "900 K": [0.013, 0.13, 1.3, 13]}, "fermi_level_below_the_valence_band_top_eV": {"300 K": [-0.15, -0.09, -0.03, 0.04], "600 K": [-0.36, -0.24, -0.12, 0.01], "900 K": [-0.59, -0.41, -0.23, -0.04]}, "conductivity_mass_in_electron_masses": {"300 K": [2.1, 2.1, 2.1, 2.1], "600 K": [2.1, 2.1, 2.1, 2.2], "900 K": [2.2, 2.2, 2.2, 2.2]}, "seebeck_mass_in_electron_masses": {"300 K": [6.9, 6.9, 6.9, 6.7], "600 K": [6.2, 6.2, 6.2, 6.0], "900 K": [5.7, 5.8, 5.7, 5.7]}, "highest_power_factor_over_relaxation_time_1e10_W_per_m_K2_s": {"300 K": 35, "600 K": 67, "900 K": 92}, "doping_at_that_power_factor_per_cm3": {"300 K": 1e+21, "600 K": 1e+21, "900 K": 1e+21}, "seebeck_coefficient_at_that_power_factor_microvolt_per_K": {"300 K": 161, "600 K": 226, "900 K": 268}, "gap_of_these_bands_eV": 3.7}, "ground_state": {"method": "r²SCAN", "program": "dft", "energy_above_hull_meV_per_atom": 0, "magnetic_order": "none"}, "notes_on_the_results": {"notes": ["The bands have a gap of 3.70 eV, against a gap of 3.73 eV without spin–orbit coupling.", "Within 0.3 eV of their top, the valence bands have maxima at R (one valley, shared by 2 bands), at R (one valley, 0.02 eV lower) and at Γ (one valley, shared by 2 bands, 0.19 eV lower). Valleys with a barrier of under 15 meV between them count as one.", "The highest power factor is sought among the dopings of 10¹⁷ to 10²¹ per cm³ that give the coefficient the carriers' own sign, and leave the Fermi level within 0.5 eV of the gap. At 300, 600 and 900 K it is still rising at one of those limits.", "The remaining notes are on the crystal's structure and ground state.", "The crystal's relaxation began in space group P4mm with 5 atoms in the primitive cell, and ended within 0.03 Å of the higher symmetry of space group Pm-3m."]}, "run_times": {"this_property": ["r²SCAN+SOC single point with band energies, 2 runs (5 atoms, 128 k-points): 18 s (bands at 60 k-points) and 19 s (bands at 58 k-points) on 4 vCPUs (AMD EPYC).", "r²SCAN+SOC single point with band energies (5 atoms, 128 k-points, bands at 189 k-points): 15 s on 16 vCPUs (AMD EPYC).", "BoltzTraP2, band interpolation and Boltzmann transport (5 atoms, 9 bands, 267 irreducible k-points): 9 s on 4 vCPUs (AMD EPYC).", "BoltzTraP2, band interpolation and search for valleys (5 atoms, 9 bands, 267 irreducible k-points): 4 s on 4 vCPUs (AMD EPYC).", "Together these used 7.3 vCPU-minutes."]}}